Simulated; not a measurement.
{"material": "amorphous Si₇₁Al₂₃B₆ oxide", "family": "silicate glasses and oxynitrides", "design": {"base": "Si", "second": "B", "second_percent": 6, "third": "Al", "third_percent": 23, "fourth": null, "fourth_percent": 0, "nitrogen": 0}, "nominal_atomic_percent": {"Al": 8.06, "B": 2.1, "O": 64.97, "Si": 24.87}, "method": "One cell of this glass, which learned potentials quenched from the melt and DFT then relaxed. One cell's values scatter about the glass's. Springs kept the hot anions from pairing. So fast a quench leaves more disorder than a real glass has, and the composition may really crystallise or unmix. VASP then calculated the cells in r²SCAN+rVV10 at one k-point, without spin. A cell counts as relaxed if no force is over 0.15 eV/Å. A learned potential proposes how the ions follow a strain or a field, and directions in which it slides are pinned. That can leave one cell's modulus a fifth too high. The moduli are Voigt's averages, an upper bound. Neighbours are counted within 1.32 times the cation's usual distance to its three nearest anions, and their means are over the cations. The mean bond length averages each kind of bond's median. The formation energy is from the elements' crystals and molecules, whose runs had their own cutoff and k-meshes, with no correction. The electrons' responses are plain r²SCAN's. The spectrum is of independent electrons on a finer mesh, with the empty bands raised by HSE06's shift. Tauc's line is fitted where α is 30,000 to 200,000 per cm, and no gap is given where it ends well below the cells' lowest transitions. The index is at 633 nm, from ε∞ in a finite field, with that spectrum's dispersion.", "check_against_measurements": {"summary": "Against measurements on dense films and bulk glasses of oxides and oxynitrides, this method's mean error, and its root-mean-square error in a change, were: density 1% low and 5% (45 cases); Young's modulus 18% low and 21% (29 cases); index 1% high and 3% (34 cases); dielectric constant κ 3% low and 37% (76 cases); Tauc gap 13% low and 23% (31 cases, and 1 with no value). Over amorphous materials of all sorts, they were 1% high and 2% for 50 bond lengths, and 1% high and 13% for 53 coordination numbers. No formation energy or thermal conductivity was compared.", "properties": {"density": {"bar": "met", "least_change_taken_as_resolved": "12%"}, "Young's modulus": {"bar": "missed, with an error in a change of 21% (23% among films), against a bar of 11% and 64% for predicting no change", "least_change_taken_as_resolved": "26%"}, "refractive index": {"bar": "missed, with an error in a change of 4.1% among films, against a bar of 3.5% and 19% for predicting no change", "least_change_taken_as_resolved": "7%"}, "dielectric constant κ": {"bar": "missed, with an error in a change of 37% (45% among films), against a bar of 15% and 90% for predicting no change", "least_change_taken_as_resolved": "57%"}, "Tauc gap": {"bar": "missed, with an error in a change of 23%, against a bar of 9% and 39% for predicting no change", "least_change_taken_as_resolved": "26%"}, "mean bond length": {"bar": "missed, with an error in a change of 2.7% among films, against a bar of 2% and 22% for predicting no change", "least_change_taken_as_resolved": "4%"}, "mean coordination number": {"bar": "missed, with an error in a change of 13% (15% among films), against a bar of 10% and 69% for predicting no change", "least_change_taken_as_resolved": "17%"}}}, "doubts": [], "atoms_in_the_cell": {"Al": 8, "B": 2, "O": 65, "Si": 25}, "density_g_per_cm3": 2.424, "youngs_modulus_gpa": 79.985, "mean_coordination": 4.029, "mean_bond_length_angstrom": 1.651, "formation_energy_ev_per_atom": -2.962, "static_dielectric_constant": 4.65, "refractive_index": 1.517, "tauc_gap_ev": 6.937, "bulk_modulus_gpa": 48.285, "shear_modulus_gpa": 32.676, "electronic_dielectric_constant": 2.277, "hse06_gap_between_levels_at_gamma_ev": 6.075, "failures": [], "structure_from_the_learned_potential": {"cubic_cell_side_angstrom": 11.096, "positions_angstrom": {"Al": [[10.244, 3.137, 3.72], [9.869, 10.725, 7.53], [9.353, 2.779, 6.53], [9.526, 8.004, 8.9], [1.739, 3.311, 2.77], [3.737, 9.692, 2.008], [6.263, 10.869, 0.197], [5.143, 6.986, 1.862]], "B": [[5.993, 5.24, 3.826], [8.593, 1.566, 9.05]], "O": [[9.394, 3.321, 2.201], [1.365, 11.095, 5.027], [10.337, 10.424, 0.662], [4.34, 5.933, 8.523], [9.382, 1.284, 7.929], [9.563, 3.61, 10.541], [3.149, 2.964, 3.699], [2.87, 10.006, 7.074], [5.867, 3.565, 10.601], [7.701, 4.881, 0.784], [6.804, 5.564, 9.375], [5.685, 3.861, 7.657], [7.285, 10.528, 7.235], [0.743, 8.983, 2.306], [9.74, 7.761, 10.622], [6.226, 6.33, 6.868], [9.035, 8.993, 2.414], [2.463, 5.56, 10.143], [10.733, 7.739, 7.723], [10.417, 10.894, 3.342], [10.78, 5.712, 9.618], [7.299, 5.63, 3.999], [7.851, 9.782, 0.191], [9.301, 4.004, 5.0], [10.318, 1.815, 5.131], [0.467, 10.682, 7.446], [3.26, 7.983, 1.882], [5.419, 1.473, 3.515], [3.124, 10.778, 9.593], [4.845, 1.142, 0.18], [0.624, 1.947, 3.142], [4.722, 3.24, 1.74], [0.925, 3.467, 9.696], [3.078, 8.165, 9.214], [5.525, 1.263, 7.572], [1.206, 8.553, 5.862], [8.883, 0.946, 10.268], [2.7, 10.911, 1.24], [5.349, 6.044, 0.447], [5.656, 3.944, 4.126], [7.523, 2.369, 8.921], [4.658, 10.068, 3.393], [10.065, 3.782, 7.836], [7.62, 2.552, 6.356], [4.777, 9.861, 0.456], [5.041, 9.641, 8.167], [1.747, 3.972, 1.16], [7.999, 7.799, 8.165], [7.292, 8.406, 5.657], [1.404, 6.636, 3.151], [10.18, 5.558, 1.082], [1.022, 7.147, 0.517], [6.498, 0.006, 9.644], [9.335, 10.159, 5.959], [9.854, 6.205, 3.763], [0.563, 4.306, 3.718], [6.457, 8.17, 1.912], [8.703, 6.251, 6.148], [1.95, 6.518, 7.643], [3.32, 3.009, 10.486], [6.808, 10.775, 2.042], [5.076, 6.08, 3.302], [0.527, 6.102, 5.639], [9.544, 9.847, 9.121], [7.021, 10.73, 4.588]], "Si": [[4.674, 2.811, 0.209], [1.6, 7.645, 1.926], [9.203, 4.255, 0.91], [7.597, 9.238, 1.766], [1.432, 10.092, 6.339], [3.467, 9.577, 8.497], [6.448, 5.07, 10.879], [6.027, 10.917, 8.145], [2.075, 4.052, 10.673], [10.563, 4.102, 9.32], [0.319, 5.885, 4.073], [4.698, 2.922, 3.335], [5.91, 11.06, 3.494], [9.235, 10.503, 10.583], [10.706, 6.547, 11.024], [10.456, 9.812, 2.169], [8.722, 5.514, 4.727], [2.925, 6.538, 8.916], [5.781, 5.405, 8.107], [7.757, 9.943, 5.801], [0.205, 0.804, 4.248], [7.56, 7.228, 6.75], [0.795, 7.241, 6.759], [6.584, 2.531, 7.562], [3.659, 11.035, 11.063]]}}, "structure_relaxed_by_dft": {"cubic_cell_side_angstrom": 11.069, "positions_angstrom": {"Al": [[10.201, 3.121, 3.703], [9.866, 10.71, 7.519], [9.332, 2.768, 6.507], [9.486, 8.002, 8.879], [1.725, 3.297, 2.769], [3.723, 9.67, 2.02], [6.248, 10.83, 0.2], [5.099, 6.969, 1.844]], "B": [[5.962, 5.233, 3.823], [8.579, 1.574, 9.033]], "O": [[9.336, 3.31, 2.192], [1.374, 0.002, 5.012], [10.328, 10.394, 0.662], [4.32, 5.924, 8.497], [9.369, 1.291, 7.912], [9.527, 3.614, 10.506], [3.132, 2.94, 3.694], [2.887, 9.977, 7.051], [5.877, 3.553, 10.58], [7.682, 4.915, 0.78], [6.787, 5.563, 9.341], [5.669, 3.855, 7.634], [7.286, 10.499, 7.219], [0.76, 8.963, 2.317], [9.692, 7.736, 10.598], [6.204, 6.318, 6.832], [9.025, 8.945, 2.406], [2.454, 5.541, 10.129], [10.692, 7.73, 7.706], [10.38, 10.864, 3.342], [10.768, 5.7, 9.592], [7.27, 5.626, 3.996], [7.845, 9.751, 0.186], [9.273, 3.993, 4.986], [10.287, 1.809, 5.126], [0.49, 10.675, 7.442], [3.264, 7.956, 1.871], [5.414, 1.464, 3.494], [3.122, 10.766, 9.571], [4.843, 1.137, 0.19], [0.607, 1.938, 3.131], [4.723, 3.247, 1.743], [0.921, 3.44, 9.674], [3.061, 8.151, 9.213], [5.512, 1.25, 7.554], [1.197, 8.539, 5.848], [8.877, 0.958, 10.253], [2.687, 10.896, 1.256], [5.298, 6.022, 0.429], [5.629, 3.935, 4.142], [7.505, 2.373, 8.9], [4.658, 10.029, 3.398], [10.045, 3.775, 7.805], [7.602, 2.535, 6.333], [4.754, 9.834, 0.457], [5.044, 9.6, 8.164], [1.739, 3.959, 1.164], [7.96, 7.8, 8.145], [7.29, 8.39, 5.624], [1.402, 6.604, 3.132], [10.173, 5.542, 1.082], [1.022, 7.154, 0.5], [6.501, 0.009, 9.627], [9.342, 10.136, 5.947], [9.821, 6.201, 3.751], [0.545, 4.287, 3.704], [6.442, 8.12, 1.884], [8.685, 6.232, 6.145], [1.932, 6.511, 7.635], [3.321, 2.996, 10.466], [6.794, 10.725, 2.032], [5.043, 6.065, 3.284], [0.523, 6.085, 5.623], [9.527, 9.833, 9.096], [7.036, 10.721, 4.572]], "Si": [[4.68, 2.807, 0.216], [1.605, 7.622, 1.918], [9.17, 4.259, 0.906], [7.588, 9.181, 1.75], [1.444, 10.074, 6.328], [3.468, 9.554, 8.485], [6.425, 5.073, 10.848], [6.026, 10.881, 8.132], [2.071, 4.032, 10.651], [10.54, 4.093, 9.292], [0.311, 5.866, 4.059], [4.684, 2.911, 3.336], [5.91, 11.028, 3.486], [9.22, 10.484, 10.561], [10.682, 6.538, 10.994], [10.438, 9.78, 2.172], [8.693, 5.504, 4.716], [2.91, 6.526, 8.907], [5.759, 5.4, 8.077], [7.762, 9.925, 5.783], [0.201, 0.797, 4.244], [7.539, 7.218, 6.728], [0.781, 7.226, 6.744], [6.564, 2.522, 7.54], [3.644, 11.019, 11.047]]}}, "run_times": ["melt and quench on the learned potential PET-MAD-S 1.6 (with VASP's single points, to correct its pressure), 6 runs (97 to 100 atoms): 5,234 to 7,114 s each on 4 vCPUs (AMD EPYC).", "r²SCAN+rVV10 relaxation in VASP, 6 runs (97 to 100 atoms): 274 to 478 s each on 16 vCPUs (AMD EPYC, Intel Xeon).", "r²SCAN response to a field in VASP, 4 runs (100 atoms): 696 to 1,633 s each on 16 vCPUs (AMD EPYC, Intel Xeon).", "r²SCAN response to a field in VASP (again, by damped steps, as the Born charges had missed their sum rule), 2 runs (100 atoms): 873 to 2,419 s each on 16 vCPUs (Intel Xeon).", "r²SCAN+rVV10 force constants in VASP, 4 runs (100 atoms): 382 to 654 s each on 16 vCPUs (AMD EPYC, Intel Xeon).", "r²SCAN+rVV10 elastic constants in VASP, 6 runs (97 to 100 atoms): 630 to 1,080 s each on 16 vCPUs (AMD EPYC, Intel Xeon).", "HSE06 levels in VASP, 4 runs (100 atoms): 134 to 160 s each on 16 vCPUs (AMD EPYC, Intel Xeon).", "r²SCAN optical spectrum in VASP, 4 runs (100 atoms): 368 to 697 s each on 16 vCPUs (AMD EPYC, Intel Xeon).", "r²SCAN response to a field in VASP (again, by damped steps, as the Born charges had missed their sum rule), with no result: 1,264 s on 16 vCPUs (Intel Xeon)."]}